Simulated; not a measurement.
{"formula": "K3TcO4", "space_group": "Pmn2_1", "property": "Bader charges", "method": {"name": "r²SCAN, with Bader's analysis of the density", "program": "our DFT code", "known_error": "In our tests on over 100 crystals, our DFT code's and VASP's mean charges of an element differed by 0.01 e in the median, and by about 0.3 e at most, in perchlorates, where our DFT code's match a calculation with all the electrons."}, "notes": ["A Bader charge is not an oxidation state: in a salt it's usually smaller, and in an alloy it also counts how the atoms share the space.", "Our own script averages the atoms' charges, and gives any maximum of the density on a bond between two like atoms of a non-metal or metalloid to those atoms.", "The remaining notes are on the crystal's structure and ground state.", "The gap in r²SCAN is typically 20 to 30% too narrow, by our tests."], "values": {"mean_charges_e": {"K": 0.85, "Tc": 1.95, "O": -1.12}, "mean_basin_volumes_Å3": {"K": 20.9, "Tc": 18.7, "O": 18.2}}, "structure": {"cell": {"a": 8.824, "b": 6.158, "c": 5.668}, "sites": [["K", "2a", 0, 0.1989, 0], ["K", "4b", 0.2446, 0.309, 0.4721], ["Tc", "2a", 0, 0.7879, 0.4357], ["O", "2a", 0, 0.0781, 0.4754], ["O", "2a", 0, 0.59, 0.2], ["O", "4b", 0.1955, 0.7428, 0.5205]], "relaxed_in": "r²SCAN", "starting_structure": "a calculated one from the Alexandria database"}, "ground_state": {"method": "r²SCAN", "program": "our DFT code", "energy_above_hull_meV_per_atom": 13, "magnetic_order": "none"}, "notes_on_the_results": {"notes": ["The remaining notes are on the crystal's structure and ground state.", "Another structure of this formula, one built by analogy with a form of K₃MnO₄, in space group I-42m, lies 6 meV per atom below the crystal."]}, "run_times": {"this_property": ["Our DFT code, r²SCAN single point with Bader charges (16 atoms, 120 k-points): 69 s on 4 vCPUs (Intel Xeon)."]}}